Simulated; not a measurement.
{"formula": "Sc4RhGa12", "space_group": "Im-3m", "property": "electric field gradients and quadrupole couplings", "method": {"name": "r²SCAN", "program": "dft", "known_error": "In our tests on 74 crystals, 83 quadrupole couplings of various elements lay typically 10% from the measured ones, and within 25% four times in five, though small ones can be far off."}, "notes": ["The gradients are for atoms at rest. Vzz is the tensor's principal value of largest size. A coupling is the size of eQVzz/h, for the isotope's tabulated quadrupole moment Q (Stone, IAEA, INDC(NDS)-0833, 2021). A site's number counts its element's sites in the structure's order."], "caution": "Some of these results are doubtful; see the notes after them.", "values": {"sites": {"Sc": {"Vzz_1e21_V_per_m2": 1.77, "asymmetry": 0.0, "isotope": "45Sc", "quadrupole_coupling_size_MHz": 9.44, "highest_NQR_line_MHz": 2.02}, "Rh": {"Vzz_1e21_V_per_m2": 0.0}, "Ga1": {"Vzz_1e21_V_per_m2": 5.68, "asymmetry": 0.0, "Vzz_axis": "along ⟨100⟩", "isotope": "69Ga", "quadrupole_coupling_size_MHz": 23.5, "highest_NQR_line_MHz": 11.7}, "Ga2": {"Vzz_1e21_V_per_m2": -2.79, "asymmetry": 0.0, "Vzz_axis": "along ⟨100⟩ (towards a neighbouring Rh)", "isotope": "69Ga", "quadrupole_coupling_size_MHz": 11.5, "highest_NQR_line_MHz": 5.77}}}, "structure": {"cell": {"a": 8.313}, "sites": [["Sc", "8c", 0.25, 0.25, 0.25], ["Rh", "2a", 0, 0, 0], ["Ga", "12d", 0.25, 0, 0.5], ["Ga", "12e", 0.2924, 0, 0]], "relaxed_in": "r²SCAN", "starting_structure": "a calculated one from the Alexandria database"}, "ground_state": {"method": "r²SCAN", "program": "dft", "energy_above_hull_meV_per_atom": 7, "magnetic_order": "none"}, "notes_on_the_results": {"notes": ["By Löwdin's projections, Ga1's p orbital along the axis of Vzz holds 0.61 electrons, and the two across it 0.79 each on average; Ga2's p orbital along the axis of Vzz holds 0.73 electrons, and the two across it 0.75 each on average. These counts move charge from anions to cations, so they compare only between sites with like neighbours, and to about 0.03 electron. In our tests an imbalance of under 0.2 electron followed the gradient poorly.", "At Sc, a coarser mesh of k-points may change the gradient by up to a quarter, or by 0.04 × 10²¹ V/m² where it is small."]}, "run_times": {"this_property": ["r²SCAN single point with electric field gradients (17 atoms, 9×9×9 k-mesh): 10 s on 16 vCPUs (AMD EPYC).", "r²SCAN single point with electric field gradients (17 atoms, 7×7×7 k-mesh): 14 s on 4 vCPUs (AMD EPYC).", "r²SCAN single point (17 atoms, 7×7×7 k-mesh): 25 s on 4 vCPUs (AMD EPYC).", "Together these used 5.3 vCPU-minutes."]}}